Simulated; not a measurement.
{"formula": "Na2Tl3I3Br2", "space_group": "I4/mmm", "property": "effective masses", "method": {"name": "r²SCAN+rVV10 without spin–orbit coupling or phonons, as the bare bands' conductivity masses, averaged over each edge's carriers at 300 K", "program": "The DFT code and BoltzTraP2 26.3.1", "known_error": "Without spin–orbit coupling, masses in compounds of Tl, Pb, Bi, Po or At can be far off, and in our tests on two lead chalcogenides were about four times the measured ones or more."}, "notes": ["A carrier's mass is the harmonic mean over directions.", "The distance to the next band is the least at one k-point, among the states within 0.1 eV of the edge.", "Spin–orbit coupling on its heavy atoms can change the masses markedly.", "Values are capped at 50 mₑ. A heavier mass is only rough, and the interpolation's noise can make it far too light.", "Coordinates of k are in the reciprocal axes of the conventional cell.", "The remaining notes are on the crystal's structure and ground state.", "Without spin–orbit coupling, the gap in r²SCAN+rVV10 of a halide of Tl or Pb is typically about 10% too narrow.", "With spin–orbit coupling a gap in r²SCAN+rVV10 is usually too narrow, so it needn't be nearer the real one than the gap without."], "values": {"electron_mass_mₑ": 0.44, "electron_masses_by_direction_mₑ": {"in the ab plane": 0.29, "along c": "over 50"}, "electron_density_of_states_mass_mₑ": 1.4, "effective_density_of_conduction_states_at_300_K_per_cm3": 4e+19, "conduction_bottom_at": "zone-boundary point k = (0.5, 0, 0.5)", "distance_to_the_next_conduction_band_eV": 0.11, "hole_mass_mₑ": 0.58, "hole_masses_by_direction_mₑ": {"in the ab plane": 0.39, "along c": "over 50"}, "hole_density_of_states_mass_mₑ": 1.6, "effective_density_of_valence_states_at_300_K_per_cm3": 5.2e+19, "valence_top_at": "zone-boundary point k = (0.5, 0, 0.5)", "distance_to_the_next_valence_band_eV": 0.21}, "structure": {"cell": {"a": 5.011, "c": 31.318}, "sites": [["Na", "4d", 0, 0.5, 0.25], ["Tl", "2a", 0, 0, 0], ["Tl", "4e", 0, 0, 0.3927], ["I", "2b", 0, 0, 0.5], ["I", "4e", 0, 0, 0.1142], ["Br", "4e", 0, 0, 0.2877]], "relaxed_in": "r²SCAN+rVV10", "starting_structure": "a calculated one from the Alexandria database"}, "ground_state": {"method": "r²SCAN+rVV10", "program": "dft", "energy_above_hull_meV_per_atom": 104, "magnetic_order": "none"}, "notes_on_the_results": {"notes": ["Electrons, whose edge lies at the zone-boundary point k = (0.5, 0, 0.5): 0.29 mₑ in the ab plane and 220 along c, with a harmonic mean of 0.44. Their density-of-states mass, with all bands and valleys, is 1.36 mₑ. At the edge's own wavevector, the next band lies 0.12 eV higher. Among the states within 0.1 eV of the edge, that vertical distance falls to about 0.11 eV.", "Holes, whose edge lies at the zone-boundary point k = (0.5, 0, 0.5): 0.39 mₑ in the ab plane and 1200 along c, with a harmonic mean of 0.58. Their density-of-states mass, with all bands and valleys, is 1.63 mₑ. At the edge's own wavevector, the next band lies 0.28 eV lower. Among the states within 0.1 eV of the edge, that vertical distance falls to about 0.21 eV."]}, "run_times": {"this_property": ["r²SCAN+rVV10 single point with band energies, 2 runs (10 atoms, 25 k-points): 9 s (bands at 1 k-point) and 11 s (bands at 21 k-points) on 4 vCPUs (Intel Xeon).", "r²SCAN+rVV10 single point with band energies, 5 runs (10 atoms, 25 k-points): from 10 s (bands at 68 k-points) to 32 s (bands at 320 k-points) on 16 vCPUs (Intel Xeon), summing to 97 s.", "BoltzTraP2, band interpolation and Boltzmann transport (10 atoms, 6 bands, 458 irreducible k-points): 8 s on 4 vCPUs (AMD EPYC).", "Together these used 28 vCPU-minutes."]}}